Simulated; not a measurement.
{"formula": "Nd3CoGaS7", "space_group": "P6_3", "property": "effective masses", "method": {"name": "r²SCAN without spin–orbit coupling or phonons, as the bare bands' conductivity masses, averaged over each edge's carriers at 300 K", "program": "Our DFT code and BoltzTraP2 26.3.1", "known_error": "We have no test on magnets or on bands as narrow as its electrons' and holes', whose masses depend strongly on the functional, and whose real carriers often hop as small polarons."}, "notes": ["A carrier's mass is the harmonic mean over directions.", "The distance to the next band is the least at one k-point, among the states within 0.1 eV of the edge.", "The masses are averaged over magnetic domains.", "Real 4f levels, which are left out, can lie within the gap, and then take the place of a band edge.", "The moments are held in their order, which a real crystal may have lost at 300 K. Another order, even of nearly the same energy, can halve or double a heavy mass.", "Values are capped at 50 mₑ. A heavier mass is only rough, and the interpolation's noise can make it far too light.", "The remaining notes are on the crystal's structure and ground state.", "Nd is calculated as trivalent, with its 4f electrons held in the core, so their moment and levels are left out. Its PAW file is pslibrary's, regenerated with an added f projector that was set by agreement with VASP.", "r²SCAN can choose the wrong magnetic order, or give one to a crystal that really has none."], "caution": "Some of these results are doubtful; see the notes after them.", "structure": {"cell": {"a": 9.908, "c": 6.2}, "sites": [["Nd", "6c", 0.1545, 0.3762, 0], ["Co", "2a", 0, 0, 0.1854], ["Ga", "2b", "1/3", "2/3", 0.5765], ["S", "2b", "1/3", "2/3", 0.2148], ["S", "6c", 0.0972, 0.2301, 0.4192], ["S", "6c", 0.0922, 0.5697, 0.7244]], "relaxed_in": "r²SCAN", "starting_structure": "a calculated one from the Materials Project"}, "values": {"electron_mass_mₑ": 10, "electron_masses_by_direction_mₑ": {"in the ab plane": "over 50", "along c": 3.6}, "electron_density_of_states_mass_mₑ": 5.5, "effective_density_of_conduction_states_at_300_K_per_cm3": 3.2e+20, "distance_to_the_next_conduction_band_of_its_spin_eV": 0.4, "hole_mass_mₑ": 6.4, "hole_masses_by_direction_mₑ": {"in the ab plane": 16, "along c": 2.9}, "hole_density_of_states_mass_mₑ": 5.1, "effective_density_of_valence_states_at_300_K_per_cm3": 2.9e+20, "distance_to_the_next_valence_band_of_its_spin_eV": 0.01}, "ground_state": {"method": "r²SCAN", "program": "our DFT code", "energy_above_hull_meV_per_atom": 11, "magnetic_order_without_4f_moments": "antiferromagnetic", "kind_of_order_is_decided_in_this_method": false}, "notes_on_the_results": {"notes": ["Electrons: 90 mₑ in the ab plane and 3.62 along c, with a harmonic mean of 10.0. Their density-of-states mass, with all bands and valleys, is 5.46 mₑ. At the edge's own wavevector, the next band of its spin lies 0.66 eV higher. Among the states within 0.1 eV of the edge, that vertical distance falls to about 0.40 eV.", "The gap of these bands, 0.80 eV, is well under HSE06's, 2.04, but HSE06 can overstate the gaps of such compounds, so either may be the nearer.", "The magnetic cell is twice as large as the crystal's primitive cell. That folds the bands, so the next band can be the same one, brought from another wavevector.", "The remaining notes are on the crystal's structure and ground state.", "In its magnetic order, a distortion shifts atoms by up to 0.02 Å, which is averaged out in the structure that is given.", "Without a U, the gap in r²SCAN of a compound with moments on an open d shell can be several times too narrow."]}, "run_times": {"this_property": ["Our DFT code, r²SCAN single point with band energies, 7 runs (48 atoms, 48 k-points, spin-polarised): from 3.8 min (bands at 21 k-points) to 8.7 min (bands at 160 k-points) on 16 vCPUs (AMD EPYC), summing to 51 min.", "BoltzTraP2, band interpolation and Boltzmann transport (48 atoms, 20 bands, 303 irreducible k-points): 4 s on 4 vCPUs (AMD EPYC).", "Together these used 14 vCPU-hours."]}}